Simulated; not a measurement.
{"material": "amorphous SiO₂/largely crystalline HfO₂ with an oxide layer of 75% Sr and 25% Lu", "family": "dipole layers between amorphous silica and largely crystalline hafnia", "design": {"dopant": "Sr", "codopant": "Lu", "share": 25}, "added_cations_1e14_per_cm2": {"Lu": 1.81, "Sr": 5.44}, "method": "Learned potentials made this structure. NEP89 quenched the two films, and PET-MAD relaxed them, and then, with every mass set to 25 u, melted the middle of the stack at 5000 K, held it at 3200 K for 4.5 ps, cooled it to 1400 K in 9 ps and then to 100 K, and relaxed it. r²SCAN at 500 eV (PAW, Γ point, dipole correction) then relaxed it for up to 12 steps, towards 0.12 eV/Å. Atoms tagged 0 stayed where the potentials put them, and those tagged 2 moved as one body. The undoped stacks' and crystalline oxides' values were calculated beforehand in the DFT code, with the same PAW files. A threshold shift is the vacuum step of a blank, which is the same stack with a layer of HfO₂, less this stack's.", "check_against_measurements": "This method missed its check: for six elements, differences between mean shifts were 0.32 V off, where 0.25 was allowed and predicting no change gives 0.44. That supports a large change's direction, and not its size. The other quantities are unchecked. No measured shift was compared for Lu. Measured with Sr alone, in other stacks: the most negative of five caps of unknown dose (Kirsch et al., Applied Physics Letters, 2008), whose shifts were 0.25 to 0.6 V in size (Sivasubramani et al., VLSI Symposium 2007).", "limits": "There is no silicon channel, gate metal or fixed charge, and the layer was put at the interface by hand. The potentials have no explicit long-range electrostatics. PET-MAD's energies favour large dipoles more than r²SCAN's do, so it probably exaggerates differences between layers. The slab's free faces can set its gap. The melt's height is fixed by an assumed volume for each oxide, which the added thickness mostly repeats.", "note": "This is one small glass. Its step scatters from glass to glass by 0.6 to 1.2 V, depending on the layer, so only the mean of many is a prediction. A state's shares are as the DFT code divides it among the atoms, and another division would give other shares.", "zero_of_the_shifts": "The blank only adds HfO₂ to HfO₂, which should shift nothing, yet its vacuum step lies 0.26 ± 0.05 V from that of the stack with no layer, for an unknown cause. So the zero of these shifts is unsure by about that much, and those from the blank were mostly more negative than the measured ones.", "threshold_shift_of_all_cells_V": {"mean": -1.041, "standard_error": 0.085, "cells": 128, "mean_from_the_stack_with_no_layer": -0.776}, "r2SCAN": {"vacuum_step_hafnia_less_silica_eV": -0.922, "slab_gap_eV": 4.175, "highest_filled_state_shares": {"O": 0.93, "Si": 0.0, "Hf": 0.06, "Sr": 0.01, "Lu": 0.0}, "lowest_empty_state_shares": {"O": 0.44, "Si": 0.0, "Hf": 0.56, "Sr": 0.0, "Lu": 0.0}, "threshold_shift_V": -0.622, "largest_force_left_eV_per_angstrom": 0.119, "dopants": {"Lu": {"effective_coordination_number": 5.98, "oxygen_bond_angstrom": 2.256, "share_of_its_oxygens_on_Si": 0.46, "share_of_its_oxygens_on_Hf": 0.62}, "Sr": {"effective_coordination_number": 5.43, "oxygen_bond_angstrom": 2.546, "share_of_its_oxygens_on_Si": 0.52, "share_of_its_oxygens_on_Hf": 0.55}}, "Si_O_Si_bridges": 43, "oxygens_on_one_Si": 11, "O_O_bonds": 0}, "structure_from_the_learned_potentials": {"cell_angstrom": [10.5, 10.5, 29.0], "elements": "O Si Si Si O O O Si O O O O O O O Si O O Si Si O O Si O O Si O O Si O Si O Si O Si O O O Si O O O O O Si Si O O O Si O O O O Si O O Si O O O O O Si O Si O Si Si Si O O O O O Hf O Hf O O Hf Hf Hf Hf Hf O O O Hf O O O O Hf O Hf O O O O O O O O O O O O O Hf O Hf Hf O Hf Hf O O O O Hf Hf O O O Hf O O Hf O Hf Hf Hf O O O Hf O O O O Hf O O Sr Sr Sr Sr O O Sr Sr O O O O O O Lu Lu O", "tags": "11101010011010101100010010001110100001111110111101101010100001010011101011112111111121212122222122121222122212212221111121112221112222112212212111111111111111111", "positions_angstrom": [[8.796, 5.518, 9.986], [6.181, 8.836, 10.5], [2.155, 5.63, 11.36], [6.634, 8.382, 7.478], [5.42, 1.375, 12.982], [3.826, 2.789, 8.793], [7.036, 8.0, 14.64], [9.465, 2.589, 8.246], [0.504, 2.255, 7.782], [8.019, 6.418, 12.734], [0.943, 5.86, 10.309], [0.215, 10.23, 7.74], [4.698, 8.221, 10.925], [9.564, 5.928, 6.059], [5.58, 0.036, 10.624], [0.152, 10.073, 6.104], [1.608, 3.042, 10.466], [6.725, 4.67, 11.405], [8.408, 1.641, 5.809], [4.251, 2.934, 7.254], [5.741, 6.997, 7.48], [4.104, 8.591, 13.589], [5.97, 5.375, 7.401], [7.142, 5.053, 6.337], [6.765, 7.106, 10.302], [5.689, 0.572, 6.071], [8.088, 7.968, 6.935], [10.138, 7.206, 8.369], [0.379, 2.007, 10.779], [1.808, 4.739, 12.713], [7.148, 5.59, 10.087], [8.391, 1.663, 7.444], [3.214, 3.24, 10.2], [6.766, 9.087, 8.92], [2.854, 0.858, 6.117], [1.548, 0.157, 5.445], [4.211, 0.313, 5.401], [1.022, 0.686, 9.983], [10.034, 6.547, 9.844], [4.124, 2.392, 11.201], [7.492, 0.038, 14.13], [9.189, 8.702, 13.281], [3.364, 4.816, 10.614], [4.683, 4.481, 6.954], [9.352, 7.263, 12.54], [4.258, 7.605, 12.33], [8.766, 6.502, 16.132], [6.982, 8.977, 12.002], [3.076, 2.492, 6.192], [6.693, 5.498, 12.835], [0.016, 4.153, 14.637], [6.43, 4.784, 8.837], [9.799, 7.676, 11.022], [9.149, 4.119, 7.85], [7.728, 7.736, 16.164], [2.651, 0.53, 7.727], [2.751, 7.014, 11.962], [9.586, 7.378, 6.836], [9.504, 0.503, 5.411], [8.792, 3.213, 5.41], [6.974, 1.133, 5.22], [3.281, 0.16, 12.215], [6.045, 9.573, 6.566], [4.624, 0.853, 11.633], [5.433, 1.809, 7.108], [8.686, 4.574, 6.356], [9.527, 2.414, 9.892], [7.574, 9.071, 13.498], [0.947, 5.369, 14.012], [1.196, 0.878, 8.361], [6.854, 4.4, 13.996], [10.424, 8.464, 5.938], [8.308, 10.166, 19.803], [0.87, 1.957, 16.849], [10.324, 0.429, 18.538], [5.617, 6.5, 18.73], [10.285, 1.299, 21.964], [3.089, 3.608, 19.59], [4.958, 9.944, 19.182], [7.206, 5.485, 19.475], [4.279, 0.465, 17.496], [10.477, 2.38, 18.7], [1.054, 10.253, 16.971], [6.571, 0.356, 19.913], [6.785, 5.078, 23.353], [1.478, 2.407, 20.067], [5.036, 9.03, 23.717], [8.86, 7.595, 20.095], [5.037, 7.662, 22.247], [6.865, 3.822, 17.346], [3.281, 3.828, 21.767], [6.785, 6.546, 21.958], [10.288, 3.828, 21.77], [10.285, 5.077, 23.356], [3.283, 1.299, 21.962], [7.318, 0.468, 16.174], [5.032, 3.781, 23.718], [1.538, 9.027, 23.719], [4.988, 1.918, 15.72], [10.284, 6.547, 21.962], [4.781, 4.638, 18.802], [1.537, 3.78, 23.73], [1.534, 0.97, 23.779], [8.535, 0.973, 23.778], [1.779, 4.844, 19.045], [8.531, 6.225, 23.776], [6.792, 3.826, 21.77], [5.036, 0.971, 23.771], [1.427, 7.963, 20.126], [5.036, 2.412, 22.246], [6.792, 9.075, 21.764], [0.573, 2.035, 14.859], [1.534, 7.662, 22.244], [1.534, 6.224, 23.777], [8.536, 7.664, 22.245], [10.015, 9.074, 19.593], [5.355, 2.326, 20.164], [0.437, 0.044, 15.009], [9.746, 4.024, 17.785], [0.339, 8.541, 17.731], [10.285, 10.324, 23.35], [3.257, 8.62, 19.528], [2.555, 10.208, 18.52], [6.437, 7.262, 17.084], [3.287, 6.548, 21.962], [6.787, 10.327, 23.349], [10.287, 9.076, 21.763], [4.358, 4.892, 15.696], [6.847, 3.575, 19.41], [4.998, 7.6, 20.204], [1.534, 2.415, 22.253], [8.537, 2.416, 22.251], [3.284, 10.323, 23.349], [8.54, 3.782, 23.728], [10.477, 1.672, 12.3], [8.563, 2.646, 19.948], [3.284, 5.076, 23.354], [6.789, 1.298, 21.959], [6.557, 1.174, 18.031], [5.037, 6.224, 23.78], [8.538, 9.03, 23.72], [4.945, 3.533, 16.844], [3.284, 9.075, 21.762], [3.662, 7.331, 18.026], [1.236, 6.336, 17.276], [4.378, 7.346, 15.594], [4.084, 3.642, 13.58], [7.718, 2.182, 12.967], [2.938, 10.191, 16.114], [2.407, 2.001, 14.3], [9.755, 5.422, 19.841], [1.09, 9.798, 12.603], [1.885, 6.103, 15.051], [8.552, 2.094, 15.478], [0.061, 6.485, 13.219], [8.214, 9.243, 16.614], [5.505, 10.015, 16.116], [3.614, 2.404, 17.99], [4.071, 0.289, 14.36], [8.545, 4.288, 16.027], [5.235, 6.315, 12.888]]}, "structure_after_r2SCAN": {"cell_angstrom": [10.5, 10.5, 29.0], "elements": "O Si Si Si O O O Si O O O O O O O Si O O Si Si O O Si O O Si O O Si O Si O Si O Si O O O Si O O O O O Si Si O O O Si O O O O Si O O Si O O O O O Si O Si O Si Si Si O O O O O Hf O Hf O O Hf Hf Hf Hf Hf O O O Hf O O O O Hf O Hf O O O O O O O O O O O O O Hf O Hf Hf O Hf Hf O O O O Hf Hf O O O Hf O O Hf O Hf Hf Hf O O O Hf O O O O Hf O O Sr Sr Sr Sr O O Sr Sr O O O O O O Lu Lu O", "tags": "11101010011010101100010010001110100001111110111101101010100001010011101011112111111121212122222122121222122212212221111121112221112222112212212111111111111111111", "positions_angstrom": [[8.82, 5.5, 9.981], [6.202, 8.871, 10.466], [2.202, 5.675, 11.276], [6.634, 8.382, 7.478], [5.509, 1.432, 12.844], [3.826, 2.789, 8.793], [7.116, 8.063, 14.517], [9.465, 2.589, 8.246], [0.504, 2.255, 7.782], [8.092, 6.442, 12.679], [0.968, 5.872, 10.254], [0.215, 10.23, 7.74], [4.737, 8.235, 10.871], [9.564, 5.928, 6.059], [5.584, 0.062, 10.529], [0.152, 10.073, 6.104], [1.607, 3.089, 10.417], [6.77, 4.666, 11.404], [8.408, 1.641, 5.809], [4.251, 2.934, 7.254], [5.741, 6.997, 7.48], [4.153, 8.62, 13.512], [5.97, 5.375, 7.401], [7.142, 5.053, 6.337], [6.79, 7.1, 10.276], [5.689, 0.572, 6.071], [8.088, 7.968, 6.935], [10.138, 7.206, 8.369], [0.406, 2.043, 10.76], [1.888, 4.769, 12.615], [7.17, 5.586, 10.079], [8.391, 1.663, 7.444], [3.212, 3.288, 10.17], [6.766, 9.087, 8.92], [2.854, 0.858, 6.117], [1.548, 0.157, 5.445], [4.211, 0.313, 5.401], [1.036, 0.708, 9.984], [10.045, 6.542, 9.829], [4.113, 2.451, 11.177], [7.578, 0.114, 13.987], [9.265, 8.752, 13.202], [3.396, 4.872, 10.503], [4.683, 4.481, 6.954], [9.417, 7.295, 12.498], [4.3, 7.618, 12.273], [8.914, 6.57, 15.937], [7.058, 9.035, 11.903], [3.076, 2.492, 6.192], [6.763, 5.536, 12.812], [0.139, 4.195, 14.522], [6.43, 4.784, 8.837], [9.832, 7.697, 10.972], [9.149, 4.119, 7.85], [7.877, 7.797, 16.007], [2.651, 0.53, 7.727], [2.79, 7.059, 11.88], [9.586, 7.378, 6.836], [9.504, 0.503, 5.411], [8.792, 3.213, 5.41], [6.974, 1.133, 5.22], [3.35, 0.184, 12.127], [6.045, 9.573, 6.566], [4.665, 0.912, 11.535], [5.433, 1.809, 7.108], [8.686, 4.574, 6.356], [9.532, 2.413, 9.892], [7.658, 9.14, 13.39], [1.056, 5.416, 13.913], [1.196, 0.878, 8.361], [6.96, 4.459, 13.985], [10.424, 8.464, 5.938], [8.46, 10.135, 19.549], [0.985, 1.968, 16.679], [10.534, 0.457, 18.433], [5.81, 6.517, 18.574], [10.482, 1.328, 21.78], [3.289, 3.615, 19.424], [5.139, 9.976, 19.025], [7.392, 5.508, 19.297], [4.443, 0.503, 17.359], [10.659, 2.414, 18.54], [1.21, 10.301, 16.809], [6.765, 0.373, 19.744], [6.982, 5.107, 23.168], [1.675, 2.417, 19.888], [5.233, 9.059, 23.533], [9.049, 7.62, 19.924], [5.233, 7.691, 22.062], [7.048, 3.862, 17.184], [3.477, 3.856, 21.582], [6.981, 6.574, 21.774], [10.485, 3.856, 21.585], [10.481, 5.105, 23.171], [3.479, 1.327, 21.777], [7.456, 0.535, 16.023], [5.228, 3.81, 23.533], [1.734, 9.055, 23.534], [5.168, 1.962, 15.552], [10.48, 6.575, 21.778], [4.975, 4.653, 18.648], [1.733, 3.809, 23.545], [1.73, 0.998, 23.595], [8.731, 1.002, 23.594], [1.976, 4.859, 18.92], [8.728, 6.253, 23.592], [6.988, 3.854, 21.585], [5.232, 1.0, 23.587], [1.621, 7.97, 19.941], [5.232, 2.441, 22.061], [6.989, 9.104, 21.579], [0.68, 2.053, 14.674], [1.731, 7.69, 22.06], [1.73, 6.252, 23.592], [8.732, 7.692, 22.06], [10.214, 9.088, 19.408], [5.516, 2.364, 19.993], [0.587, 0.061, 14.839], [9.94, 4.077, 17.621], [0.508, 8.572, 17.546], [10.481, 10.352, 23.165], [3.451, 8.649, 19.361], [2.732, 10.228, 18.366], [6.617, 7.317, 16.951], [3.483, 6.576, 21.778], [6.984, 10.356, 23.164], [10.484, 9.105, 21.578], [4.455, 4.928, 15.605], [7.021, 3.6, 19.247], [5.199, 7.627, 20.029], [1.731, 2.443, 22.069], [8.733, 2.445, 22.067], [3.48, 10.352, 23.164], [8.736, 3.81, 23.544], [10.538, 1.741, 12.294], [8.746, 2.653, 19.768], [3.48, 5.104, 23.169], [6.985, 1.326, 21.774], [6.708, 1.228, 17.869], [5.233, 6.252, 23.595], [8.735, 9.059, 23.535], [5.129, 3.563, 16.689], [3.481, 9.104, 21.577], [3.849, 7.353, 17.872], [1.457, 6.367, 17.158], [4.557, 7.373, 15.481], [4.179, 3.683, 13.496], [7.798, 2.265, 12.842], [3.085, 10.242, 15.975], [2.53, 2.045, 14.169], [9.936, 5.453, 19.665], [1.192, 9.751, 12.512], [2.029, 6.146, 14.914], [8.714, 2.146, 15.308], [0.153, 6.536, 13.145], [8.365, 9.309, 16.432], [5.652, 10.058, 15.969], [3.771, 2.438, 17.802], [4.191, 0.331, 14.242], [8.708, 4.349, 15.882], [5.293, 6.341, 12.84]]}, "run_times": ["melt and quench of 2 cells with the learned potential PET-MAD, 64 runs (161 atoms): 2,335 to 5,266 s each on 4 vCPUs (AMD EPYC, Intel Xeon).", "r²SCAN relaxation, 128 runs (161 atoms): 110 to 1,275 s each on 16 vCPUs (AMD EPYC, Intel Xeon).", "HSE06 single point, 4 runs (161 atoms): 382 to 676 s each on 16 vCPUs (AMD EPYC)."]}